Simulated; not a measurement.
{"material": "amorphous SiO₂/largely crystalline HfO₂ with an oxide layer of 75% Ta and 25% Be", "family": "dipole layers between amorphous silica and largely crystalline hafnia", "design": {"dopant": "Ta", "codopant": "Be", "share": 25}, "added_cations_1e14_per_cm2": {"Be": 1.81, "Ta": 5.44}, "method": "Learned potentials made this structure. NEP89 quenched the two films, and PET-MAD relaxed them, and then, with every mass set to 25 u, melted the middle of the stack at 5000 K, held it at 3200 K for 4.5 ps, cooled it to 1400 K in 9 ps and then to 100 K, and relaxed it. r²SCAN at 500 eV (PAW, Γ point, dipole correction) then relaxed it for up to 12 steps, towards 0.12 eV/Å. Atoms tagged 0 stayed where the potentials put them, and those tagged 2 moved as one body. The undoped stacks' and crystalline oxides' values were calculated beforehand in the DFT code, with the same PAW files. A threshold shift is the vacuum step of a blank, which is the same stack with a layer of HfO₂, less this stack's.", "check_against_measurements": "This method missed its check: for six elements, differences between mean shifts were 0.32 V off, where 0.25 was allowed and predicting no change gives 0.44. That supports a large change's direction, and not its size. The other quantities are unchecked. No measured shift was compared for Be.", "limits": "There is no silicon channel, gate metal or fixed charge, and the layer was put at the interface by hand. The potentials have no explicit long-range electrostatics. PET-MAD's energies favour large dipoles more than r²SCAN's do, so it probably exaggerates differences between layers. The slab's free faces can set its gap. The melt's height is fixed by an assumed volume for each oxide, which the added thickness mostly repeats.", "note": "This is one small glass. Its step scatters from glass to glass by 0.6 to 1.2 V, depending on the layer, so only the mean of many is a prediction. A state's shares are as the DFT code divides it among the atoms, and another division would give other shares.", "zero_of_the_shifts": "The blank only adds HfO₂ to HfO₂, which should shift nothing, yet its vacuum step lies 0.26 ± 0.05 V from that of the stack with no layer, for an unknown cause. So the zero of these shifts is unsure by about that much, and those from the blank were mostly more negative than the measured ones. This layer's mean shift is negative from the blank and positive from the stack with no layer, so the calculation doesn't show which way it moves a threshold.", "threshold_shift_of_all_cells_V": {"mean": -0.051, "standard_error": 0.069, "cells": 128, "mean_from_the_stack_with_no_layer": 0.214}, "r2SCAN": {"vacuum_step_hafnia_less_silica_eV": -1.445, "slab_gap_eV": 3.745, "highest_filled_state_shares": {"O": 0.96, "Si": 0.02, "Hf": 0.01, "Ta": 0.01, "Be": 0.0}, "lowest_empty_state_shares": {"O": 0.39, "Si": 0.0, "Hf": 0.27, "Ta": 0.34, "Be": 0.0}, "threshold_shift_V": 0.561, "largest_force_left_eV_per_angstrom": 0.117, "dopants": {"Be": {"effective_coordination_number": 3.13, "oxygen_bond_angstrom": 1.604, "share_of_its_oxygens_on_Si": 0.83, "share_of_its_oxygens_on_Hf": 0.17}, "Ta": {"effective_coordination_number": 4.62, "oxygen_bond_angstrom": 1.921, "share_of_its_oxygens_on_Si": 0.13, "share_of_its_oxygens_on_Hf": 0.65}}, "Si_O_Si_bridges": 43, "oxygens_on_one_Si": 10, "O_O_bonds": 0}, "structure_from_the_learned_potentials": {"cell_angstrom": [10.5, 10.5, 29.0], "elements": "O Si O O O O Si O O O Si O O Si O O Si Si Si O O Si O O O Si Si O Si O O O Si O O Si Si O O Si O Si O Si O O O O Si Si O O Si O O Si O O Si O O O O O O O Si O O O Si O O O Hf O O O O O Hf O O Hf O O Hf O O O Hf O O O Hf O O O Hf O Hf O O O O O O O O O O O Hf O O Hf Hf Hf O O Hf O O Hf Hf Hf Hf Hf Hf Hf O O O Hf Hf Hf O O O O O O Hf O O O Ta O O O Be O Ta O O O O O O O O Ta O O Be Ta O Ta Ta", "tags": "0100100010110011011101001011001101001001100010000001001000010111011011111122122211121122122121122121112221121222221121222221212221111111211112121111111111111111111111111", "positions_angstrom": [[7.891, 5.193, 6.299], [9.184, 1.962, 10.772], [6.822, 0.282, 8.028], [1.609, 0.13, 7.979], [2.218, 0.517, 10.16], [0.536, 1.276, 5.858], [8.693, 3.921, 6.963], [8.406, 7.182, 8.0], [5.998, 9.487, 12.529], [0.491, 7.145, 7.892], [8.879, 4.761, 10.047], [7.921, 2.039, 9.738], [2.058, 3.404, 5.349], [9.74, 7.282, 8.939], [9.75, 6.133, 10.066], [6.807, 8.804, 10.018], [4.563, 2.6, 8.237], [3.35, 9.767, 10.228], [2.274, 2.589, 13.091], [7.362, 5.105, 10.492], [5.439, 8.671, 7.732], [9.543, 9.33, 11.173], [3.94, 5.146, 5.21], [1.858, 6.798, 5.619], [2.877, 5.476, 9.918], [4.308, 0.776, 5.909], [5.938, 5.754, 10.8], [3.258, 9.693, 11.865], [6.03, 9.64, 8.882], [7.02, 7.79, 5.826], [5.214, 3.782, 14.394], [1.287, 1.332, 12.646], [7.302, 1.797, 8.295], [9.794, 8.701, 9.688], [4.41, 7.724, 5.464], [0.564, 7.515, 6.296], [6.843, 8.392, 11.604], [9.622, 7.086, 5.668], [4.414, 2.258, 5.16], [3.5, 4.154, 10.677], [8.672, 0.21, 11.051], [1.221, 1.483, 8.781], [6.127, 2.892, 8.335], [3.434, 6.524, 5.946], [4.892, 4.653, 11.359], [3.928, 3.719, 7.283], [5.436, 10.142, 5.551], [4.317, 1.161, 7.5], [8.194, 6.815, 6.42], [3.628, 3.622, 5.694], [8.135, 2.38, 7.011], [5.822, 6.488, 15.314], [0.884, 2.815, 6.278], [3.536, 6.479, 7.556], [10.452, 1.573, 9.709], [1.424, 10.497, 6.357], [8.848, 4.271, 8.524], [2.868, 0.084, 5.621], [5.616, 8.594, 6.115], [9.591, 3.608, 10.87], [0.703, 9.109, 6.038], [6.152, 6.962, 11.876], [2.52, 3.587, 11.828], [4.78, 10.304, 9.698], [10.112, 3.799, 6.19], [3.801, 2.893, 9.652], [3.652, 6.715, 9.148], [1.507, 2.741, 7.794], [5.223, 6.462, 9.517], [8.421, 8.411, 11.989], [5.274, 2.298, 13.709], [3.154, 8.232, 9.612], [8.988, 1.985, 12.464], [7.157, 8.998, 16.721], [10.203, 0.757, 22.311], [8.456, 10.141, 22.024], [10.23, 8.808, 19.475], [6.704, 9.819, 23.835], [8.454, 7.417, 21.832], [8.451, 2.168, 21.824], [6.549, 10.319, 18.244], [6.101, 2.142, 12.315], [8.709, 3.882, 18.751], [4.953, 8.672, 23.413], [3.114, 4.032, 16.4], [6.952, 8.796, 19.593], [1.452, 8.673, 23.416], [1.452, 4.895, 22.026], [4.922, 1.083, 18.198], [4.952, 10.142, 22.021], [8.452, 3.418, 23.41], [4.98, 4.138, 18.365], [8.454, 4.892, 22.024], [1.362, 3.862, 18.353], [6.869, 4.873, 18.708], [3.204, 2.126, 23.78], [3.208, 7.377, 23.789], [3.58, 6.521, 16.798], [6.703, 6.006, 22.315], [3.144, 0.974, 20.159], [8.663, 7.65, 19.788], [10.284, 4.514, 16.28], [4.951, 4.894, 22.025], [6.7, 7.378, 23.783], [6.702, 2.126, 23.778], [8.75, 6.882, 15.488], [10.178, 2.226, 17.476], [4.949, 7.419, 21.829], [2.957, 8.794, 19.698], [4.951, 2.168, 21.824], [10.199, 2.125, 23.783], [1.452, 10.143, 22.023], [3.202, 0.757, 22.309], [1.45, 7.421, 21.834], [6.658, 3.397, 20.099], [8.368, 2.172, 19.733], [8.454, 8.671, 23.414], [3.044, 4.924, 18.368], [3.202, 9.819, 23.836], [1.449, 2.17, 21.826], [4.951, 3.418, 23.41], [10.204, 9.818, 23.839], [10.2, 7.376, 23.792], [1.291, 7.611, 19.723], [10.202, 6.008, 22.318], [1.517, 2.27, 19.605], [1.451, 3.421, 23.412], [6.705, 0.755, 22.308], [3.202, 6.009, 22.317], [7.315, 0.666, 12.958], [10.193, 6.329, 20.29], [2.151, 1.437, 17.834], [6.774, 0.861, 20.108], [1.342, 2.772, 16.402], [5.065, 7.648, 19.599], [4.88, 2.476, 19.713], [6.702, 4.567, 23.838], [4.918, 9.097, 18.173], [3.23, 6.06, 14.261], [10.208, 1.384, 20.159], [3.352, 6.295, 19.903], [10.202, 4.566, 23.84], [3.263, 10.283, 18.36], [3.201, 4.567, 23.84], [6.145, 1.189, 14.547], [8.913, 10.474, 14.094], [10.242, 6.32, 16.585], [3.167, 3.521, 19.964], [2.477, 9.156, 16.844], [1.084, 6.565, 17.993], [4.278, 9.3, 12.989], [0.942, 7.21, 15.4], [8.639, 3.04, 16.78], [5.956, 6.667, 17.981], [6.747, 6.274, 20.234], [7.677, 1.589, 17.742], [0.827, 0.999, 15.435], [9.023, 2.509, 15.024], [7.367, 4.52, 16.718], [3.689, 1.913, 13.537], [8.631, 6.689, 17.949], [7.143, 7.171, 16.471], [3.722, 8.749, 14.311], [1.418, 3.209, 14.31], [1.638, 0.032, 11.757], [4.344, 5.188, 15.329], [0.434, 9.579, 11.895], [2.753, 7.813, 15.599], [10.176, 1.303, 14.022]]}, "structure_after_r2SCAN": {"cell_angstrom": [10.5, 10.5, 29.0], "elements": "O Si O O O O Si O O O Si O O Si O O Si Si Si O O Si O O O Si Si O Si O O O Si O O Si Si O O Si O Si O Si O O O O Si Si O O Si O O Si O O Si O O O O O O O Si O O O Si O O O Hf O O O O O Hf O O Hf O O Hf O O O Hf O O O Hf O O O Hf O Hf O O O O O O O O O O O Hf O O Hf Hf Hf O O Hf O O Hf Hf Hf Hf Hf Hf Hf O O O Hf Hf Hf O O O O O O Hf O O O Ta O O O Be O Ta O O O O O O O O Ta O O Be Ta O Ta Ta", "tags": "0100100010110011011101001011001101001001100010000001001000010111011011111122122211121122122121122121112221121222221121222221212221111111211112121111111111111111111111111", "positions_angstrom": [[7.891, 5.193, 6.299], [9.219, 1.984, 10.768], [6.822, 0.282, 8.028], [1.609, 0.13, 7.979], [2.248, 0.555, 10.141], [0.536, 1.276, 5.858], [8.693, 3.921, 6.963], [8.406, 7.182, 8.0], [6.13, 9.589, 12.477], [0.491, 7.145, 7.892], [8.846, 4.786, 10.037], [7.969, 2.028, 9.709], [2.058, 3.404, 5.349], [9.74, 7.282, 8.939], [9.748, 6.139, 10.067], [6.86, 8.813, 9.989], [4.563, 2.6, 8.237], [3.361, 9.792, 10.198], [2.608, 2.649, 13.04], [7.334, 5.181, 10.425], [5.439, 8.671, 7.732], [9.609, 9.38, 11.157], [3.94, 5.146, 5.21], [1.858, 6.798, 5.619], [2.878, 5.516, 9.892], [4.308, 0.776, 5.909], [5.938, 5.836, 10.79], [3.339, 9.728, 11.835], [6.03, 9.64, 8.882], [7.02, 7.79, 5.826], [5.676, 3.916, 14.247], [1.608, 1.364, 12.722], [7.302, 1.797, 8.295], [9.839, 8.704, 9.696], [4.41, 7.724, 5.464], [0.564, 7.515, 6.296], [6.918, 8.448, 11.577], [9.622, 7.086, 5.668], [4.414, 2.258, 5.16], [3.53, 4.207, 10.628], [8.673, 0.219, 11.026], [1.221, 1.483, 8.781], [6.127, 2.892, 8.335], [3.434, 6.524, 5.946], [4.916, 4.702, 11.33], [3.928, 3.719, 7.283], [5.436, 10.142, 5.551], [4.317, 1.161, 7.5], [8.194, 6.815, 6.42], [3.628, 3.622, 5.694], [8.135, 2.38, 7.011], [6.435, 6.693, 15.156], [0.884, 2.815, 6.278], [3.536, 6.479, 7.556], [10.491, 1.633, 9.737], [1.424, 10.497, 6.357], [8.848, 4.271, 8.524], [2.868, 0.084, 5.621], [5.616, 8.594, 6.115], [9.477, 3.642, 10.928], [0.703, 9.109, 6.038], [6.208, 7.03, 11.872], [2.552, 3.64, 11.763], [4.801, 10.313, 9.696], [10.112, 3.799, 6.19], [3.819, 2.915, 9.649], [3.637, 6.762, 9.133], [1.507, 2.741, 7.794], [5.201, 6.559, 9.537], [8.491, 8.474, 12.011], [5.674, 2.421, 13.59], [3.118, 8.277, 9.571], [9.351, 1.862, 12.456], [7.752, 9.2, 16.56], [10.926, 1.055, 22.179], [9.178, 10.439, 21.892], [10.969, 9.078, 19.318], [7.426, 10.117, 23.704], [9.177, 7.715, 21.7], [9.174, 2.465, 21.692], [7.234, 10.582, 18.065], [6.596, 2.186, 12.271], [9.348, 4.196, 18.631], [5.675, 8.969, 23.281], [3.72, 4.231, 16.315], [7.684, 9.093, 19.427], [2.174, 8.971, 23.284], [2.174, 5.192, 21.894], [5.595, 1.342, 18.061], [5.675, 10.44, 21.889], [9.175, 3.716, 23.278], [5.667, 4.386, 18.23], [9.176, 5.19, 21.892], [1.999, 4.081, 18.268], [7.514, 5.165, 18.623], [3.926, 2.424, 23.648], [3.93, 7.675, 23.657], [4.252, 6.701, 16.708], [7.425, 6.304, 22.183], [3.867, 1.241, 20.042], [9.383, 7.959, 19.656], [10.876, 4.743, 16.185], [5.673, 5.192, 21.893], [7.422, 7.676, 23.652], [7.424, 2.424, 23.646], [9.399, 7.107, 15.359], [10.738, 2.487, 17.395], [5.671, 7.716, 21.697], [3.683, 9.06, 19.636], [5.673, 2.466, 21.692], [10.922, 2.423, 23.651], [2.175, 10.441, 21.892], [3.925, 1.055, 22.177], [2.172, 7.718, 21.702], [7.353, 3.677, 19.997], [9.068, 2.455, 19.586], [9.177, 8.968, 23.283], [3.697, 5.145, 18.246], [3.924, 10.117, 23.704], [2.172, 2.468, 21.694], [5.674, 3.716, 23.278], [10.927, 10.115, 23.708], [10.922, 7.673, 23.66], [2.012, 7.866, 19.572], [10.925, 6.306, 22.186], [2.222, 2.519, 19.516], [2.173, 3.718, 23.28], [7.427, 1.053, 22.176], [3.924, 6.306, 22.185], [7.615, 0.621, 13.02], [10.915, 6.621, 20.154], [2.77, 1.634, 17.736], [7.479, 1.148, 19.965], [1.918, 2.938, 16.345], [5.75, 7.928, 19.478], [5.6, 2.732, 19.574], [7.424, 4.864, 23.706], [5.603, 9.37, 18.072], [3.808, 6.27, 14.186], [10.904, 1.655, 20.045], [4.055, 6.557, 19.762], [10.924, 4.864, 23.708], [3.95, 10.533, 18.275], [3.923, 4.864, 23.708], [6.399, 1.276, 14.52], [9.175, 10.552, 14.26], [10.851, 6.553, 16.5], [3.872, 3.771, 19.831], [3.083, 9.323, 16.869], [1.79, 6.778, 17.85], [4.498, 9.481, 12.879], [1.517, 7.469, 15.294], [9.246, 3.379, 16.668], [6.618, 6.943, 17.864], [7.464, 6.577, 20.111], [8.275, 1.919, 17.605], [1.215, 1.141, 15.428], [9.498, 2.724, 14.931], [8.014, 4.904, 16.601], [4.102, 2.061, 13.292], [9.327, 6.989, 17.827], [7.764, 7.364, 16.304], [4.117, 8.995, 14.27], [1.963, 3.341, 14.33], [1.748, 0.104, 11.751], [4.938, 5.385, 15.217], [0.482, 9.718, 11.884], [3.309, 8.003, 15.586], [10.492, 1.325, 14.062]]}, "run_times": ["melt and quench of 2 cells with the learned potential PET-MAD, 64 runs (169 atoms): 2,091 to 5,476 s each on 4 vCPUs (AMD EPYC, Intel Xeon).", "r²SCAN relaxation, 128 runs (169 atoms): 141 to 1,250 s each on 16 vCPUs (AMD EPYC, Intel Xeon).", "HSE06 single point, 4 runs (169 atoms): 439 to 1,078 s each on 16 vCPUs (AMD EPYC, Intel Xeon)."]}